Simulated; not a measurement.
{"formula": "Cs2CrBr2Cl4", "space_group": "Fmmm", "property": "band gap", "method": {"name": "HSE06, without phonons or spin–orbit coupling", "program": "dft", "known_error": "In our tests HSE06 and r²SCAN disagreed on which magnets are half-metals, as on Co₂MnSi and Co₂FeSi, and we have no test of one spin's gap against measurement."}, "notes": ["HSE06 exaggerates a metal's splitting of the spins, and can make a half-metal of one that really has no such gap, or no moments.", "The calculation keeps the crystal's symmetry, so it could miss a gap that needs orbitals or charges to order, or atoms to pair.", "The remaining notes are on the crystal's structure and ground state.", "r²SCAN+U+rVV10 can choose the wrong magnetic order, or give one to a crystal that really has none."], "caution": "The crystal's structure or ground state is in some doubt; see the notes after the results.", "structure": {"cell": {"a": 9.417, "b": 10.161, "c": 11.065}, "sites": [["Cs", "8f", 0.25, 0.25, 0.25], ["Cr", "4a", 0, 0, 0], ["Br", "8g", 0.2644, 0, 0], ["Cl", "8h", 0, 0.2302, 0], ["Cl", "8i", 0, 0, 0.2121]], "relaxed_in": "r²SCAN+U+rVV10 (U = 1 eV on Cr)", "starting_structure": "a calculated one from the Alexandria database"}, "values": {"band_gap_eV": 0.0, "gap_of_one_spin_eV": 4.83, "sizes_of_the_largest_moments_within_atomic_spheres_μB": {"Cr": 2.68, "Br": 0.27}}, "ground_state": {"method": "r²SCAN+U+rVV10", "program": "dft", "energy_above_hull_meV_per_atom": 101, "band_gap_eV": 0.0, "magnetic_order": "ferromagnetic", "kind_of_order_is_decided_in_this_method": false}, "notes_on_the_results": {"notes": ["It is a half-metal in HSE06: the minority spin has a gap of 4.83 eV, with the Fermi level about 0.4 eV above the gap's lower edge.", "In r²SCAN+U+rVV10 it isn't a half-metal.", "The remaining notes are on the crystal's structure and ground state.", "The crystal's relaxation began in space group I4/mmm with 9 atoms in the primitive cell, and didn't keep that symmetry.", "The magnetic order is undecided, since the lowest states are too close to rank with confidence.", "The crystal comes out as a metal with its U, which suits insulators: a U favours moments, and an order of charges or orbitals that would open a gap can be missed."]}, "run_times": {"this_property": ["HSE06 single point with band energies (9 atoms, 4×4×4 k-mesh, bands at 6 k-points, spin-polarised): 59 s on 16 vCPUs (Intel Xeon).", "HSE06 single point with band energies (9 atoms, 4×4×4 k-mesh, bands at 6 k-points, spin-polarised): 46 s on 32 vCPUs (Intel Xeon).", "PBEsol+U single point, 6 runs (9 atoms, 16 k-points, spin-polarised): 6 to 11 s each on 4 vCPUs (Intel Xeon), summing to 49 s.", "PBEsol+U search for the lowest filling of the orbitals (9 atoms, 16 k-points, spin-polarised, light settings): 7 s on 4 vCPUs (Intel Xeon).", "Together these used 44 vCPU-minutes."]}}